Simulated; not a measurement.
{"formula": "Cs2Cd3ScF12", "space_group": "R-3m", "property": "relaxed structure and formation energy", "method": {"name": "r²SCAN", "program": "dft", "known_error": "On oxides and halides in our tests, it missed measured formation enthalpies by 0.07 eV per atom and volumes by 1% on average. Its competing phases and elements may have used any of our builds. Put on one zero, their energies agreed within 0.13 meV per atom in nine of ten, but about one magnetic run in fifty ended in another state."}, "notes": ["A learned potential took the relaxation's first steps, and DFT finished it. No distortion of lower symmetry was looked for, except any that an order of spins or orbitals brings, so the crystal may be unstable against one.", "The hull is built from a list of measured and predicted phases of these elements, in the same method. Most of those were relaxed by a learned potential and then loosely by DFT, which in a few left the potential's cell as it was.", "In our tests the cohesive energies of 22 transition metals missed by 0.4 eV per atom on average, and a compound carries its elements' errors in proportion.", "A label such as F1 counts that element's sites, in the structure's order.", "The formation energy is relative to bcc Cs, hcp Cd, hcp Sc (ferromagnetic in r²SCAN, unlike the real metal; the moments lower that metal by about 40 meV per Sc atom) and F₂ molecules.", "Our list of phases has no other structure of this formula, so none was compared.", "r²SCAN can give a metal moments that are too large, or that the real one lacks, and can choose the wrong order."], "caution": "Some of these results are doubtful; see the notes after them.", "values": {"formation_energy_eV_per_atom": -2.855, "energy_above_hull_meV_per_atom": 41, "cohesive_energy_eV_per_atom": 3.92, "band_gap_eV": 0.0, "states_at_fermi_level_per_eV_per_atom": 0.12, "unenhanced_sommerfeld_coefficient_mJ_per_K2_per_mol_of_atoms": 0.27, "density_g_per_cm3": 4.23, "volume_Å3_per_atom": 19.09, "magnetic_order": "ferromagnetic", "kind_of_order_is_decided_in_this_method": false, "net_moment_μB_per_formula_unit": 0.93, "dimensions_of_bonding": 3, "is_polar": false, "nearest_neighbours_Å": {"Sc–F": 2.01, "Cd–F": 2.15, "Cs–F": 3.23}, "neighbours": {"Cs": "9 F (3 at 3.23, 3 at 3.50 and 3 at 3.52 Å) [6 more F at 4.01 Å]", "Cd": "6 F (4 at 2.15 and 2 at 2.22 Å) [CdF₆ octahedron, angles 83 to 97°]", "Sc": "6 F at 2.01 Å [ScF₆ octahedron]", "F1": "1 Sc at 2.01 Å, 1 Cd at 2.22 Å (Sc–F–Cd 139°) and 1 Cs at 3.23 Å", "F2": "2 Cd at 2.15 Å (130° apart) and 2 Cs at 3.50 and 3.52 Å"}, "shortest_distances_of_other_pairs_Å": {"Cd–Cd": 3.91, "Cd–Sc": 3.95}, "lowest_mixture_of_other_formulas": [{"formula": "CdF2", "space_group": "Fm-3m", "share_of_atoms": 0.5, "formation_energy_eV_per_atom": -2.495, "structure_is_from": "the Materials Project"}, {"formula": "Cs2ScF5", "space_group": "Pnma", "share_of_atoms": 0.222, "formation_energy_eV_per_atom": -3.702, "structure_is_by_analogy": true}, {"formula": "CsScF4", "space_group": "Pmmn", "share_of_atoms": 0.167, "formation_energy_eV_per_atom": -3.9, "structure_is_by_analogy": true}, {"formula": "CsF3", "space_group": "R-3m", "share_of_atoms": 0.111, "formation_energy_eV_per_atom": -1.58, "structure_is_from": "our own calculations"}], "energy_above_that_mixture_meV_per_atom": 41}, "structure": {"cell": {"a": 7.815, "c": 19.488}, "sites": [["Cs", "6c", 0, 0, 0.3557], ["Cd", "9d", 0.5, 0, 0.5], ["Sc", "3a", 0, 0, 0], ["F", "18h", 0.1238, 0.8762, 0.9431], ["F", "18h", 0.1306, 0.8694, 0.1997]], "relaxed_in": "r²SCAN", "before_relaxation": {"source": "a calculated one from the Alexandria database", "space_group": "R-3m", "cell": {"a": 7.928, "c": 19.782}, "sites": [["Cs", "6c", 0, 0, 0.368], ["Cd", "9d", 0.5, 0, 0.5], ["Sc", "3a", 0, 0, 0], ["F", "18h", 0.1233, 0.8767, 0.9432], ["F", "18h", 0.1339, 0.8661, 0.1982]]}}, "notes_on_the_results": {"notes": ["The states at the Fermi level are averaged over about 0.1 eV. Its bands overlap so little that this average may be what gives it most of them, so they and the Sommerfeld coefficient are only rough.", "Through its 6 F, Cd shares corners with 4 Cd (Cd–F–Cd 130°) and 2 Sc. Through its 6 F, Sc shares corners with 6 Cd. That count leaves out Cs.", "The magnetic order is undecided, since a rougher run with opposed spins, which are slight within the atomic spheres, ended near or below parallel spins and wasn't followed up.", "It has no gap, as the valence and conduction bands overlap, by at least 0.06 eV. The crystal's carriers and moments are those of holes in its anions' p bands. A functional without exact exchange spreads such holes too far, and so can a hybrid on the same symmetric structure. A real crystal would probably trap them, on single anions or in bonds between two, and not be a magnetic metal."]}, "run_times": {"relaxation_and_ground_state": ["The learned potential PET-MAD, first guess at the structure, which DFT may not use (18 atoms): 18 s on 4 vCPUs (AMD EPYC).", "r²SCAN single point, 2 runs (18 atoms): 9 s (108 k-points, light settings) and 11 s (3×3×3 k-mesh, spin-polarised) on 4 vCPUs (AMD EPYC).", "r²SCAN single point, 12 runs: from 7 s (18 atoms, 108 k-points, spin-polarised, light settings) to 82 s (36 atoms, 64 k-points, spin-polarised, light settings) on 16 vCPUs, summing to 4.8 min.", "r²SCAN relaxation, 2 runs (18 atoms, 5×5×5 k-mesh): 9 s (4 steps) and 24 s (spin-polarised, 7 steps) on 16 vCPUs (Intel Xeon).", "r²SCAN single point with band energies, 3 runs (18 atoms, 320 k-points, spin-polarised): from 14 s (bands at 18 k-points) to 38 s (bands at 90 k-points) on 16 vCPUs (Intel Xeon), summing to 76 s.", "Together these used 1.8 vCPU-hours."]}}